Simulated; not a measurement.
{"formula": "Ag2FeInO4", "space_group": "P-3m1", "property": "dielectric response", "method": {"name": "r²SCAN+U (U = 2.5 eV on Fe) finite displacements for the vibrations and the Born charges, by forces and Berry phases, and HSE06 perturbation theory for the electronic permittivity, at 0 K, in its magnetic order and averaged over that order's domains", "program": "dft", "known_error": "In our tests of this method on magnetic insulators in which HSE06 gave a value, most of them with a U, the electronic permittivity was typically 5% from the measured one (12 crystals, whose mean errors reached 10%), and the static one typically 7% (15, many measured at room temperature, whose mean errors reached 21%)."}, "notes": ["Perturbation theory here doesn't take r²SCAN with spin, so the electronic permittivity is HSE06's, on the same structure.", "The indices and the reflectance, at normal incidence, hold well below the gap and above the vibrations, and the polarisability is by Clausius and Mossotti's relation. A single permittivity is a mean over directions, and the single index and the reflectance follow from the mean electronic permittivity. The principal indices are listed lowest first, and the birefringence is their spread.", "Tensors have x along a and y in the plane of a and b, and a Born tensor is that of the atom at its site's listed position, with a row for each direction of the field. An element's sites are numbered in the structure's order.", "The listed frequencies are harmonic, at Γ and transverse, with each degenerate set given once. Stability away from Γ wasn't calculated.", "The remaining notes are on the crystal's structure and ground state.", "In our tests on oxides, the gap in r²SCAN with a U missed measured ones by 0.5 eV on average, and was about as often too wide as too narrow.", "r²SCAN+U can choose the wrong magnetic order, or give one to a crystal that really has none."], "caution": "Some of these results are doubtful; see the notes after them.", "structure": {"cell": {"a": 3.168, "c": 12.535}, "sites": [["Ag", "2d", "1/3", "2/3", 0.2431], ["Fe", "1a", 0, 0, 0], ["In", "1b", 0, 0, 0.5], ["O", "2d", "1/3", "2/3", 0.0772], ["O", "2d", "1/3", "2/3", 0.4097]], "relaxed_in": "r²SCAN+U (U = 2.5 eV on Fe)", "starting_structure": "a calculated one from the Open Quantum Materials Database"}, "values": {"static_permittivity": 11.9, "electronic_permittivity": 5.34, "ionic_permittivity": 6.59, "refractive_index": 2.31, "principal_refractive_indices": [2.228, 2.352, 2.352], "birefringence": 0.125, "reflectance_below_the_gap": 0.157, "electronic_polarisability_Å3_per_formula_unit": 15.4, "static_permittivity_tensor": [[14.1, 0, 0], [0, 14.1, 0], [0, 0, 7.71]], "electronic_permittivity_tensor": [[5.53, 0, 0], [0, 5.53, 0], [0, 0, 4.96]], "born_charges_e": [{"site": "Ag", "mean": 1.03, "tensor": [[0.57, 0, 0], [0, 0.57, 0], [0, 0, 1.94]]}, {"site": "Fe", "mean": 3.74, "tensor": [[4.43, 0, 0], [0, 4.43, 0], [0, 0, 2.34]]}, {"site": "In", "mean": 3.3, "tensor": [[3.39, 0, 0], [0, 3.39, 0], [0, 0, 3.12]]}, {"site": "O1", "mean": -2.32, "tensor": [[-2.49, 0, 0], [0, -2.49, 0], [0, 0, -1.97]]}, {"site": "O2", "mean": -2.23, "tensor": [[-1.99, 0, 0], [0, -1.99, 0], [0, 0, -2.7]]}], "infrared_active_frequencies_cm-1": [28, 82, 183, 268, 276, 381, 522, 608], "permittivity_that_each_adds": [0.15, 0.02, 0.0, 0.04, 4.06, 1.45, 0.8, 0.07], "other_optical_frequencies_cm-1": [60, 176, 339, 360, 619, 657], "highest_polar_longitudinal_frequency_cm-1": 666}, "ground_state": {"method": "r²SCAN+U", "program": "dft", "energy_above_hull_meV_per_atom": 28, "magnetic_order": "antiferromagnetic"}, "notes_on_the_results": {"notes": ["Of the 6.59 that the ions add to the mean permittivity, 4.06 comes from the vibration at 276 cm⁻¹ (kinetic energy 69% O and 30% Fe), 1.45 from that at 381 cm⁻¹ (80% O and 20% In) and 0.80 from that at 522 cm⁻¹ (85% O). The lowest vibration that adds 0.1 or more is at 28 cm⁻¹ (40% In, 31% Fe and 27% O), and adds 0.15. The polar vibrations' mean frequency, weighted by what each adds and taken over inverse squares, is 161 cm⁻¹.", "The lowest optical vibration's kinetic energy is 40% In, 31% Fe and 27% O, and the highest one's 94% O.", "Where the gap without exact exchange is narrow or closed, as it is here, HSE06's electronic permittivity can be far off.", "The structure's symmetry forbids piezoelectricity.", "For comparison, the crystal was relaxed again and calculated wholly in PBEsol, with a U of 3.5 eV on Fe. Its volume there is 1.0% smaller. Its gap on the k-mesh is then 0.59 eV. That gives a mean electronic permittivity of 7.25 and a static one of 14.6, with the lowest vibration at 31 cm⁻¹. That relaxation, and any run in PBEsol with phonons or Berry phases, count in this record's times, but not in its values.", "The remaining notes are on the crystal's structure and ground state.", "In its magnetic order, a distortion shifts atoms by up to 0.01 Å, which is averaged out in the structure that is given."]}, "run_times": {"this_property": ["r²SCAN+U finite-difference Γ-point phonons with their ground state (32 atoms, 60 k-points, spin-polarised): 73 min on 16 vCPUs (Intel Xeon).", "r²SCAN+U single point with Berry-phase polarisation, 25 runs (32 atoms, 252 k-points, spin-polarised): 99 s to 8.6 min each on 16 vCPUs, summing to 2.3 h.", "HSE06 single point (32 atoms, 25 k-points, spin-polarised): 3.7 min on 16 vCPUs (Intel Xeon).", "HSE06 DFPT permittivity and Born charges with their ground state (32 atoms, 25 k-points, further k-points of its own for the field's response, spin-polarised): 42 min on 32 vCPUs (Intel Xeon).", "PBEsol+U single point (32 atoms, 25 k-points, spin-polarised): 36 s on 4 vCPUs (AMD EPYC).", "PBEsol+U single point, 2 runs (32 atoms, spin-polarised): 14 s (100 k-points) and 24 s (96 k-points) on 16 vCPUs (AMD EPYC).", "PBEsol+U relaxation (32 atoms, 48 k-points, spin-polarised, 5 steps): 20 s on 16 vCPUs (AMD EPYC).", "PBEsol+U single point with band energies, 2 runs (32 atoms, 100 k-points, spin-polarised): 30 s (bands at 22 k-points) and 85 s (bands at 109 k-points) on 16 vCPUs (AMD EPYC).", "PBEsol+U DFPT Γ-point phonons, permittivity and Born charges with their ground state (32 atoms, 100 k-points, further k-points of its own for the field's response, spin-polarised): 15 min on 16 vCPUs (Intel Xeon).", "Together these used 85 vCPU-hours."]}}